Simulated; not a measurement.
{"formula": "SrCa10Ag3", "space_group": "Fm-3m", "property": "orbital make-up of the electronic states", "method": {"name": "r²SCAN, with Löwdin's projections of the states", "program": "our DFT code", "known_error": "In our tests on 61 crystals, our DFT code and VASP agreed within 0.05 eV on a centre and 1 point on a share nine times in ten, but another choice of orbitals often changes a share by 10 to 60% of itself, and typically moves a centre by 0.1 eV, or by 0.3 for an early metal's d and 0.7 for a metal's p."}, "notes": ["Our DFT code projects the states on free atoms' orbitals, made orthogonal by Löwdin's method, and our own script averages over energy, so counts and shares are approximate.", "A shell's centre is the mean energy of the middle 80% of its filled states, over all its element's atoms, and its marks are the means around their 10% and 90% points. Its count includes its share of the bonds, so a formally empty shell has one too.", "Energies are from the Fermi level, and states are counted down to −12 eV. A shell may have gaps between its marks, so its centre is a mean and needn't be a level. Weight in a distant band can pull a mark far out, and the centre too.", "Densities of states are of both spins, and are converged to about 5%, except beside narrow peaks and in dips. Those at the Fermi level are averaged over about 0.1 eV, so beside a steep edge they take in its tail.", "The rest of the states lies in shells that aren't named, such as most elements' outer s, or in no orbital, as between the atoms. Most metals' empty p shells aren't projected on, so their neighbours' counts and shares take in part of that weight.", "The empty d shells of Sr and Ca are projected on for the shares, and not for the counts.", "The d shells of Sr and Ca are wide enough to take in part of the neighbours' states, so their weight at the Fermi level can be too high."], "structure": {"cell": {"a": 16.146}, "sites": [["Sr", "8c", 0.25, 0.25, 0.25], ["Ca", "32f", 0.3862, 0.3862, 0.3862], ["Ca", "48h", 0, 0.1686, 0.1686], ["Ag", "24e", 0.2717, 0, 0]], "relaxed_in": "r²SCAN", "starting_structure": "a calculated one from the Alexandria database"}, "values": {"filled_shells": {"Ag 4d": {"electrons_per_atom": 9.9, "centre_eV": -5.16, "lower_mark_eV": -5.2, "upper_mark_eV": -5.1}}, "states_at_the_fermi_level_per_eV_per_atom": 0.84, "mean_states_per_eV_per_atom_in_ranges_from_the_fermi_level": {"−1.5 to 0 eV": 0.57, "−0.3 to 0 eV": 0.8, "0 to 0.3 eV": 1.03, "0 to 1.5 eV": 1.31}, "shares_at_the_fermi_level_percent": {"Ca 3d": 51, "Sr 4d": 10, "Ag 4d": 1, "the rest": 38}, "states_at_the_fermi_level_per_eV_per_atom_of_its_element": {"Sr 4d": 1.19, "Ca 3d": 0.6, "Ag 4d": 0.024}}, "ground_state": {"method": "r²SCAN", "program": "our DFT code", "energy_above_hull_meV_per_atom": 46, "magnetic_order": "none"}, "notes_on_the_results": {"notes": ["Within 1.5 eV of the Fermi level the density of states, per eV and atom and averaged over about 0.1 eV, is highest (1.88) at the upper end of that range. Within 1.5 eV of the Fermi level it is lowest (0.36) at −1.30 eV."]}, "run_times": {"this_property": ["Our DFT code, r²SCAN single point with density of states, 2 runs (28 atoms, 4×4×4 k-mesh, 7×7×7 k-mesh for the density of states): 61 to 97 s each on 16 vCPUs (Intel Xeon).", "Of these, the runs added for the analysis of the shells (methods run: r²SCAN) used 16 vCPU-minutes.", "Of these, the runs added for the analysis of the Fermi level (methods run: r²SCAN) used 26 vCPU-minutes.", "A calculation may also rest on runs that weren't added for it."]}}